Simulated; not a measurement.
{"formula": "ZnGa3As4", "space_group": "I-42m", "property": "plasma frequency and Fermi velocity", "method": {"name": "r²SCAN", "program": "The DFT code and BoltzTraP2 26.3.1", "known_error": "In our tests on 28 metals, its plasma frequencies missed the measured ones by 13% in the median and were mostly too high, most of all in the magnets Fe and FeSn, at 1.7 and 2.6 times the measured."}, "notes": ["BoltzTraP2 interpolated the bands from 114 irreducible k-points. The sums over the Fermi surface are at 300 K, without spin–orbit coupling. The plasma frequency is Drude's, unscreened. All electrons are taken to have one mean free path λ, which isn't calculated. Correlations that make electrons heavier are left out."], "values": {"plasma_frequency_eV": 3.77, "rms_fermi_velocity_1e5_m_per_s": 6.44, "resistivity_times_mean_free_path_1e-16_ohm_m2": 23.2, "lowest_plasma_frequency_eV": 3.73, "highest_plasma_frequency_eV": 3.79, "resistivity_times_mean_free_path_along_best_axis_1e-16_ohm_m2": 22.9, "resistivity_times_mean_free_path_along_worst_axis_1e-16_ohm_m2": 23.8}, "structure": {"cell": {"a": 5.651, "c": 11.31}, "sites": [["Zn", "2a", 0, 0, 0], ["Ga", "2b", 0, 0, 0.5], ["Ga", "4d", 0, 0.5, 0.25], ["As", "8i", 0.249, 0.249, 0.1242]], "relaxed_in": "r²SCAN", "starting_structure": "a calculated one from the Alexandria database"}, "ground_state": {"method": "r²SCAN", "program": "dft", "energy_above_hull_meV_per_atom": 51, "magnetic_order": "none"}, "notes_on_the_results": {"notes": ["The plasma frequency is 3.79 eV in the ab plane and 3.73 along c, with a root mean square of 3.77. On their own k-mesh, these sums have 0.30 states per eV and atom at the Fermi level.", "The resistivity times λ is 22.9 × 10⁻¹⁶ Ω m² in the ab plane and 23.8 along c, with a harmonic mean of 23.2."]}, "run_times": {"this_property": ["r²SCAN single point with band energies, 2 runs (8 atoms, 245 k-points): 17 s (bands at 46 k-points) and 24 s (bands at 114 k-points) on 4 vCPUs (AMD EPYC).", "r²SCAN single point with band energies (8 atoms, 245 k-points, bands at 320 k-points): 17 s on 16 vCPUs (AMD EPYC).", "BoltzTraP2, band interpolation and Boltzmann transport, 2 runs (8 atoms, 3 bands): 5 s (46 irreducible k-points) and 5 s (114 irreducible k-points) on 4 vCPUs (AMD EPYC).", "Together these used 7.9 vCPU-minutes."]}}